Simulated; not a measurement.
{"material": "amorphous ScTaO₄ on monolayer MoS₂", "family": "amorphous insulators on monolayer channels", "design": {"channel": "MoS2", "host": "Ta", "guest": "Sc", "share": 0.5, "nitrogen": 0}, "what": "one periodic stack of amorphous ScTaO₄ and monolayer MoS₂, with two interfaces", "formula": "Mo12Sc19Ta19H8O80S24", "method": "A stack is periodic, with one perfect trigonal prismatic sheet of 12 formula units between the two faces of a film of the insulator. The film was melted and quenched alone by the learned potential PET-MAD, with every mass set to 25 u, and four hydrogens on each face, which extra anions balance (two H₂O in an oxide). Restraints kept it within 21 Å, the anions apart, and each hydrogen on an anion near its face. That potential, with D3's dispersion, laid the sheet on the film and set the stack's height. Then r²SCAN+rVV10 relaxed its atoms for up to about eight steps at Γ, and r²SCAN at one other k-point lined up the sheet and the film's middle by the potentials at their atoms. The insulator's edges are medians over 6 cells of the glass alone, which PET-MAD quenched and r²SCAN relaxed. They are from PBE0 with 1/ε∞ of exact exchange, in one snapshot of PET-MAD's zero-point and 300 K vibrations. The sheet is cut from the 2H crystal, as r²SCAN+rVV10 relaxes that. Its edges are the free sheet's in HSE06, each moved as spin–orbit coupling moves r²SCAN's. The code is our DFT code, but for the crystal, the spin–orbit shifts and the glass's ε∞, which are VASP's.", "check_against_measurements": {"summary": "This method failed its check, against 20 barriers for holes by photoemission on MoS₂ and WS₂ of one or more layers. A change of insulator was 1.31 eV off (root mean square), where 0.5 was allowed and predicting no change gives 1.28. The values were 1.0 eV off, and the worst, one each of TiO₂ and ZnO, 2.5 eV. Three changes of channel on silica were 0.95 eV off, against 0.57. Six conduction edges by internal photoemission were from 0.4 eV too low to 1.4 eV too high. These figures are from before hydrogen was tethered to the anions in the melt. The channel's gap, which the barrier for electrons subtracts, is unchecked, as are the density, the permittivity and the bonds.", "properties": {}}, "caveats": ["The barriers rest on the dipoles of the film's faces, which the potential and the assumed amount of hydrogen set, and the standard errors leave that out. The potential feels no long-range field, and nothing keeps a film unpolarised. So a stack's barriers are for the film's middle, between faces whose own can differ by 2 eV. An insulator that is grown on a sheet may meet it quite differently, and its screening of the sheet's gap isn't included.", "A stack has a gap if r²SCAN gives it over 0.3 eV at its one k-point. The others are averaged in, and the mean is unsound if they are the majority.", "By our own rule, a cell is partly crystallised if its cations' strongest Bragg peak is over half a perfect crystal's. Glassy ones have 0.15 to 0.4 of it, and some lie between.", "The hybrid's gaps of these glasses can miss those of real films by about 2 eV either way. Silica's is 9.9 eV against a measured 8.9 (Afanas'ev and Stesmans, 2000).", "The quick quench leaves defects in some films, such as molecules of water, or silicon with under four anions."], "this_stack": {"electron_barrier_ev": 1.797, "hole_barrier_ev": 1.863, "r2scan_gap_at_one_k_point_ev": 2.105}, "mean_of_all_stacks": {"electron_barrier_ev": 1.672, "hole_barrier_ev": 1.987, "percent_with_a_gap": 100.0}, "partly_crystallised": false, "strongest_bragg_peak_of_the_cations": 0.356, "closest_pair_across_without_hydrogen": {"atoms": "S–O", "angstrom": 2.91}, "hydrogens_on_no_anion": 0, "quench_ps": 14.7, "structure_from_learned_potential": {"lattice_angstrom": [[11.0, 0.0, 0.0], [-5.5, 9.526, 0.0], [0.0, 0.0, 23.128]], "sites_fractional": [["Mo", 0.187, 0.6721, 0.0644], ["S", 0.8542, 0.3385, 0.9957], ["S", 0.8551, 0.3388, 0.1289], ["Mo", 0.354, 0.0045, 0.0641], ["S", 0.0218, 0.6727, 0.9962], ["S", 0.019, 0.6705, 0.1309], ["Mo", 0.1871, 0.1716, 0.0639], ["S", 0.8542, 0.8389, 0.9967], ["S", 0.854, 0.8379, 0.1313], ["Mo", 0.3548, 0.5058, 0.0643], ["S", 0.0203, 0.1721, 0.9971], ["S", 0.0213, 0.1729, 0.1312], ["Mo", 0.5201, 0.8377, 0.0644], ["S", 0.1893, 0.5076, 0.9974], ["S", 0.1872, 0.5054, 0.1312], ["Mo", 0.5207, 0.3388, 0.0633], ["S", 0.1873, 0.0045, 0.997], ["S", 0.1871, 0.0049, 0.1311], ["Mo", 0.6877, 0.6723, 0.0638], ["S", 0.353, 0.3387, 0.9966], ["S", 0.3544, 0.3384, 0.1311], ["Mo", 0.8549, 0.0049, 0.0643], ["S", 0.5217, 0.6725, 0.9973], ["S", 0.5215, 0.672, 0.1315], ["Mo", 0.6868, 0.1717, 0.0631], ["S", 0.3531, 0.8373, 0.9973], ["S", 0.3536, 0.8386, 0.1317], ["Mo", 0.8539, 0.5059, 0.0627], ["S", 0.5194, 0.1709, 0.9963], ["S", 0.5214, 0.1729, 0.1307], ["Mo", 0.0202, 0.8376, 0.0639], ["S", 0.6867, 0.5062, 0.9958], ["S", 0.6874, 0.5058, 0.1302], ["Mo", 0.0217, 0.339, 0.0635], ["S", 0.6881, 0.0039, 0.9974], ["S", 0.6881, 0.0069, 0.1308], ["Ta", 0.0772, 0.5014, 0.8024], ["Ta", 0.4318, 0.5484, 0.8081], ["O", 0.2118, 0.3648, 0.5167], ["O", 0.6657, 0.3832, 0.5421], ["Ta", 0.1138, 0.9752, 0.8379], ["O", 0.6629, 0.1094, 0.7559], ["O", 0.0698, 0.8842, 0.7585], ["Ta", 0.5176, 0.7634, 0.4515], ["Sc", 0.5263, 0.7305, 0.6938], ["O", 0.8944, 0.4532, 0.6219], ["O", 0.8547, 0.3088, 0.5226], ["O", 0.1014, 0.8281, 0.5313], ["O", 0.6484, 0.6675, 0.8179], ["O", 0.3802, 0.6905, 0.6309], ["O", 0.4827, 0.6662, 0.5294], ["O", 0.835, 0.6587, 0.7283], ["O", 0.3244, 0.8765, 0.3031], ["Sc", 0.0252, 0.0271, 0.3907], ["Sc", 0.597, 0.5471, 0.555], ["O", 0.1352, 0.7333, 0.4028], ["Ta", 0.7254, 0.2808, 0.6003], ["O", 0.1638, 0.0668, 0.5798], ["O", 0.4092, 0.4465, 0.5971], ["O", 0.5954, 0.2243, 0.8516], ["O", 0.6469, 0.5075, 0.6415], ["Sc", 0.8005, 0.0504, 0.7116], ["O", 0.5576, 0.2371, 0.6425], ["O", 0.5325, 0.2068, 0.3136], ["O", 0.1374, 0.7539, 0.6301], ["O", 0.737, 0.3757, 0.2386], ["O", 0.6608, 0.0912, 0.565], ["Ta", 0.2477, 0.9443, 0.5922], ["O", 0.9295, 0.3743, 0.2989], ["Sc", 0.4916, 0.0406, 0.6921], ["Sc", 0.5143, 0.0112, 0.3342], ["O", 0.9893, 0.1381, 0.3274], ["Ta", 0.7339, 0.3431, 0.319], ["O", 0.4674, 0.7352, 0.7737], ["O", 0.074, 0.5558, 0.7241], ["O", 0.3762, 0.0728, 0.5264], ["O", 0.7291, 0.159, 0.3399], ["Ta", 0.9378, 0.2587, 0.3576], ["O", 0.3788, 0.0322, 0.4029], ["O", 0.7973, 0.2101, 0.659], ["Sc", 0.3738, 0.199, 0.3657], ["O", 0.4204, 0.8524, 0.5044], ["O", 0.7123, 0.509, 0.3356], ["O", 0.5266, 0.9668, 0.8817], ["O", 0.3553, 0.8924, 0.7473], ["O", 0.4738, 0.5155, 0.7247], ["Sc", 0.0184, 0.1852, 0.8305], ["O", 0.0784, 0.3824, 0.8738], ["Sc", 0.9923, 0.3662, 0.6791], ["O", 0.4855, 0.2678, 0.7433], ["Sc", 0.4174, 0.2211, 0.824], ["Sc", 0.3789, 0.8187, 0.8229], ["O", 0.4713, 0.4614, 0.4716], ["Ta", 0.7573, 0.2393, 0.8169], ["O", 0.0687, 0.0806, 0.887], ["O", 0.8202, 0.1495, 0.8642], ["Ta", 0.4658, 0.0269, 0.4716], ["O", 0.3354, 0.6037, 0.4324], ["O", 0.9467, 0.281, 0.7646], ["O", 0.8405, 0.6885, 0.5727], ["O", 0.4128, 0.4085, 0.3656], ["O", 0.4147, 0.9446, 0.6127], ["Ta", 0.283, 0.388, 0.4415], ["O", 0.9436, 0.1039, 0.5536], ["O", 0.6814, 0.9122, 0.5013], ["Sc", 0.1164, 0.0601, 0.7052], ["O", 0.8838, 0.4398, 0.8233], ["O", 0.5929, 0.9261, 0.2674], ["O", 0.8548, 0.3921, 0.397], ["Ta", 0.3022, 0.5483, 0.5758], ["Sc", 0.1597, 0.7859, 0.7166], ["O", 0.9605, 0.8888, 0.6476], ["Sc", 0.9636, 0.7444, 0.4488], ["O", 0.7369, 0.8194, 0.7147], ["O", 0.234, 0.4644, 0.7886], ["Sc", 0.0112, 0.623, 0.5691], ["O", 0.2944, 0.011, 0.8548], ["O", 0.2148, 0.1976, 0.4228], ["O", 0.6198, 0.7027, 0.4048], ["O", 0.5844, 0.3305, 0.4191], ["O", 0.8908, 0.137, 0.4311], ["Ta", 0.7551, 0.3873, 0.468], ["O", 0.9507, 0.5578, 0.4847], ["O", 0.7493, 0.5749, 0.456], ["Ta", 0.4723, 0.3632, 0.6785], ["Sc", 0.1265, 0.5684, 0.4447], ["O", 0.3948, 0.6497, 0.8731], ["O", 0.656, 0.1646, 0.4607], ["Sc", 0.97, 0.9189, 0.5531], ["O", 0.6486, 0.7393, 0.6142], ["O", 0.6047, 0.9357, 0.6701], ["O", 0.1813, 0.5949, 0.5324], ["O", 0.5241, 0.9048, 0.4041], ["O", 0.278, 0.2478, 0.668], ["O", 0.938, 0.7992, 0.8525], ["O", 0.9021, 0.9903, 0.7842], ["O", 0.974, 0.8268, 0.3701], ["O", 0.0414, 0.7358, 0.2718], ["O", 0.1105, 0.3909, 0.4031], ["O", 0.0045, 0.1548, 0.6733], ["Sc", 0.5462, 0.8724, 0.5828], ["O", 0.1945, 0.0379, 0.3327], ["Ta", 0.6017, 0.5183, 0.3969], ["O", 0.2579, 0.9994, 0.6729], ["Ta", 0.1548, 0.846, 0.334], ["O", 0.4255, 0.3978, 0.8469], ["Ta", 0.7909, 0.7157, 0.6535], ["Sc", 0.1417, 0.2324, 0.5997], ["O", 0.151, 0.4178, 0.6241], ["O", 0.9564, 0.9187, 0.4682], ["O", 0.1706, 0.6878, 0.8261], ["O", 0.1904, 0.1467, 0.7885], ["Ta", 0.8243, 0.778, 0.7863], ["Ta", 0.8123, 0.1134, 0.5055], ["H", 0.942, 0.7014, 0.2751], ["H", 0.8268, 0.407, 0.2204], ["H", 0.6893, 0.9787, 0.2548], ["H", 0.5369, 0.8738, 0.2346], ["H", 0.538, 0.0626, 0.8791], ["H", 0.6213, 0.9833, 0.8875], ["H", 0.0089, 0.3643, 0.9031], ["H", 0.3328, 0.5934, 0.9038]]}, "structure_after_r2scan": {"lattice_angstrom": [[11.0, 0.0, 0.0], [-5.5, 9.526, 0.0], [0.0, 0.0, 23.128]], "sites_fractional": [["Mo", 0.2194, 0.6916, 0.0662], ["S", 0.8873, 0.3587, 0.9979], ["S", 0.8879, 0.3593, 0.1319], ["Mo", 0.3868, 0.0255, 0.0659], ["S", 0.0544, 0.6928, 0.9977], ["S", 0.0525, 0.6916, 0.133], ["Mo", 0.2206, 0.1925, 0.066], ["S", 0.8878, 0.8599, 0.9979], ["S", 0.8877, 0.8588, 0.1333], ["Mo", 0.388, 0.5259, 0.066], ["S", 0.0544, 0.1932, 0.9988], ["S", 0.0544, 0.1926, 0.1338], ["Mo", 0.5534, 0.8582, 0.0659], ["S", 0.2213, 0.5261, 0.9988], ["S", 0.2209, 0.5252, 0.1336], ["Mo", 0.5542, 0.359, 0.0655], ["S", 0.2207, 0.0261, 0.9984], ["S", 0.2202, 0.0253, 0.1336], ["Mo", 0.7211, 0.693, 0.0653], ["S", 0.387, 0.3588, 0.9982], ["S", 0.3881, 0.3591, 0.1334], ["Mo", 0.8883, 0.026, 0.0659], ["S", 0.5544, 0.6927, 0.9982], ["S", 0.5547, 0.6924, 0.1334], ["Mo", 0.7197, 0.1919, 0.0654], ["S", 0.3852, 0.8572, 0.999], ["S", 0.3863, 0.8583, 0.1335], ["Mo", 0.8871, 0.5264, 0.0649], ["S", 0.5529, 0.1915, 0.998], ["S", 0.5535, 0.1921, 0.1331], ["Mo", 0.0539, 0.8589, 0.0656], ["S", 0.7202, 0.526, 0.9974], ["S", 0.7208, 0.5268, 0.1325], ["Mo", 0.0546, 0.3589, 0.0659], ["S", 0.7205, 0.0245, 0.9986], ["S", 0.7212, 0.0263, 0.133], ["Ta", 0.0709, 0.4972, 0.8034], ["Ta", 0.4236, 0.5423, 0.8078], ["O", 0.2059, 0.3604, 0.5167], ["O", 0.6579, 0.3778, 0.5418], ["Ta", 0.1061, 0.9693, 0.8377], ["O", 0.6541, 0.104, 0.7555], ["O", 0.0618, 0.8798, 0.7579], ["Ta", 0.5072, 0.7582, 0.4512], ["Sc", 0.5174, 0.724, 0.6929], ["O", 0.8873, 0.448, 0.6216], ["O", 0.8469, 0.3037, 0.5221], ["O", 0.092, 0.8209, 0.531], ["O", 0.6401, 0.6618, 0.8176], ["O", 0.3717, 0.6849, 0.6301], ["O", 0.4729, 0.6602, 0.5285], ["O", 0.8266, 0.6531, 0.728], ["O", 0.3111, 0.8701, 0.302], ["Sc", 0.0145, 0.0205, 0.3905], ["Sc", 0.5918, 0.5427, 0.5537], ["O", 0.1265, 0.728, 0.4028], ["Ta", 0.7182, 0.2755, 0.6002], ["O", 0.1553, 0.0605, 0.5802], ["O", 0.4044, 0.4437, 0.5971], ["O", 0.5883, 0.2217, 0.8507], ["O", 0.6401, 0.5027, 0.641], ["Sc", 0.7914, 0.0448, 0.7112], ["O", 0.5498, 0.2322, 0.6415], ["O", 0.5201, 0.2, 0.3124], ["O", 0.1305, 0.7476, 0.6297], ["O", 0.727, 0.3652, 0.2384], ["O", 0.6554, 0.0864, 0.566], ["Ta", 0.2389, 0.9381, 0.5919], ["O", 0.9186, 0.3677, 0.2989], ["Sc", 0.4824, 0.0348, 0.6921], ["Sc", 0.5035, 0.0063, 0.3327], ["O", 0.9806, 0.1334, 0.3273], ["Ta", 0.7221, 0.3365, 0.3194], ["O", 0.4605, 0.7298, 0.7729], ["O", 0.0674, 0.5517, 0.7249], ["O", 0.365, 0.0643, 0.5254], ["O", 0.717, 0.1528, 0.341], ["Ta", 0.9271, 0.2523, 0.3573], ["O", 0.3688, 0.0276, 0.4014], ["O", 0.7898, 0.2057, 0.6595], ["Sc", 0.361, 0.1924, 0.3641], ["O", 0.4104, 0.8459, 0.5037], ["O", 0.7029, 0.504, 0.3349], ["O", 0.5247, 0.963, 0.8811], ["O", 0.3464, 0.885, 0.7469], ["O", 0.4654, 0.5093, 0.7244], ["Sc", 0.0091, 0.1787, 0.8308], ["O", 0.0716, 0.3756, 0.8739], ["Sc", 0.9848, 0.3618, 0.6796], ["O", 0.4755, 0.2608, 0.7421], ["Sc", 0.4098, 0.2157, 0.8232], ["Sc", 0.3749, 0.8142, 0.8225], ["O", 0.4638, 0.4541, 0.4712], ["Ta", 0.7495, 0.2356, 0.8163], ["O", 0.0584, 0.0727, 0.8871], ["O", 0.8109, 0.1455, 0.864], ["Ta", 0.4551, 0.0201, 0.4701], ["O", 0.3261, 0.596, 0.4317], ["O", 0.9385, 0.2758, 0.7647], ["O", 0.8296, 0.6826, 0.5712], ["O", 0.4023, 0.4037, 0.3658], ["O", 0.4073, 0.9403, 0.612], ["Ta", 0.2744, 0.3822, 0.4409], ["O", 0.9349, 0.0973, 0.5532], ["O", 0.6718, 0.9064, 0.5004], ["Sc", 0.1093, 0.0545, 0.7042], ["O", 0.8782, 0.4355, 0.8241], ["O", 0.5629, 0.9271, 0.2581], ["O", 0.8443, 0.3866, 0.3964], ["Ta", 0.2943, 0.5414, 0.5754], ["Sc", 0.1505, 0.7791, 0.7163], ["O", 0.9547, 0.8801, 0.6467], ["Sc", 0.954, 0.738, 0.4486], ["O", 0.7294, 0.8127, 0.7136], ["O", 0.2264, 0.4584, 0.7881], ["Sc", 0.0041, 0.6166, 0.5686], ["O", 0.2867, 0.0057, 0.8547], ["O", 0.2047, 0.1915, 0.4225], ["O", 0.6101, 0.6971, 0.4048], ["O", 0.5769, 0.3249, 0.4175], ["O", 0.8797, 0.1316, 0.431], ["Ta", 0.7464, 0.3816, 0.4678], ["O", 0.9423, 0.5515, 0.4842], ["O", 0.7404, 0.5681, 0.4555], ["Ta", 0.464, 0.3584, 0.6774], ["Sc", 0.1184, 0.5625, 0.4447], ["O", 0.3922, 0.6464, 0.8732], ["O", 0.6454, 0.159, 0.4617], ["Sc", 0.9608, 0.912, 0.5529], ["O", 0.6396, 0.7341, 0.6136], ["O", 0.596, 0.9297, 0.6697], ["O", 0.1726, 0.5885, 0.5323], ["O", 0.5123, 0.8992, 0.4035], ["O", 0.27, 0.2426, 0.6669], ["O", 0.9304, 0.793, 0.852], ["O", 0.8893, 0.9837, 0.7851], ["O", 0.9629, 0.8198, 0.3701], ["O", 0.026, 0.7237, 0.2727], ["O", 0.1003, 0.3839, 0.4035], ["O", 0.9948, 0.1464, 0.673], ["Sc", 0.5375, 0.8668, 0.5825], ["O", 0.1821, 0.0307, 0.3324], ["Ta", 0.5921, 0.5128, 0.3965], ["O", 0.2503, 0.9929, 0.6729], ["Ta", 0.1425, 0.8381, 0.3336], ["O", 0.4168, 0.3916, 0.8464], ["Ta", 0.7824, 0.7098, 0.6533], ["Sc", 0.1308, 0.2252, 0.5991], ["O", 0.1436, 0.4115, 0.6242], ["O", 0.9469, 0.9125, 0.4679], ["O", 0.1659, 0.6824, 0.8277], ["O", 0.1795, 0.1395, 0.7882], ["Ta", 0.8155, 0.7727, 0.7864], ["Ta", 0.803, 0.1072, 0.5055], ["H", 0.9266, 0.6889, 0.2773], ["H", 0.8181, 0.3951, 0.2214], ["H", 0.6477, 0.9745, 0.235], ["H", 0.4848, 0.8762, 0.2317], ["H", 0.5308, 0.0562, 0.8798], ["H", 0.6221, 0.985, 0.8853], ["H", 0.0019, 0.3564, 0.9034], ["H", 0.3277, 0.5917, 0.9038]]}, "definitions": "The barrier for holes is the channel's valence edge less the insulator's, and that for electrons is the insulator's conduction edge less the channel's. By our own rule, the glass's valence edge passes over one filled level for every 20 anions, which in oxides usually puts it 0.2 to 0.7 eV under the highest, and with nitrogen can put it further. Its conduction edge passes over up to as many empty levels that are spread over fewer than ten atoms.", "run_times": ["r²SCAN and HSE06 on the channel in our DFT code, 2 runs (3 to 12 atoms): 8 to 30 s each on 16 vCPUs (AMD EPYC, Intel Xeon).", "melt, quench and vibrations of the glass with PET-MAD, 6 runs (102 atoms): 1,487 to 1,581 s each on 4 vCPUs (AMD EPYC).", "r²SCAN relaxation of the glass in our DFT code, 6 runs (102 atoms): 207 to 460 s each on 16 vCPUs (AMD EPYC).", "levels of the glass in our DFT code, once with HSE06 and twice with dielectric-dependent PBE0, 6 runs (102 atoms): 228 to 411 s each on 16 vCPUs (AMD EPYC).", "melt and quench of the film with PET-MAD, 16 runs (126 atoms): 1,460 to 3,200 s each on 4 vCPUs (AMD EPYC).", "relaxation of the sheet on the film with PET-MAD and D3, 16 runs (162 atoms): 313 to 910 s each on 4 vCPUs (AMD EPYC).", "r²SCAN+rVV10 relaxation of the stack in our DFT code, 15 runs (162 atoms): 59 to 222 s each on 16 vCPUs (AMD EPYC, Intel Xeon).", "r²SCAN+rVV10 relaxation of the stack in our DFT code, with no result as it stopped with an error, 2 runs: 212 to 232 s each on 16 vCPUs (Intel Xeon)."]}